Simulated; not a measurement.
{"formula": "Mn2AuGe2", "space_group": "Pmma", "property": "magnetic moments under pressure", "method": {"name": "r²SCAN, from cells of slightly less and more volume with the shape and atoms relaxed, at 0 K", "program": "dft", "known_error": "In our tests of r²SCAN on three strongly magnetic metals, the net moment's fall with pressure was within 12% of the measured one in two of them, but three times too small in YFe₂, and in 29 crystals whose d ln m/d ln V was 1 or more, another meta-GGA found no magnetic order in half, and typically differed by a factor of two in the rest."}, "notes": ["r²SCAN can give V, Cr or Mn moments that are too large, or that the real metal lacks, and may then make it far too soft. In one test, on ten metals in which a third or more of the atoms were of those elements and had at least 1 μB, three bulk moduli were 24 to 43% below the measured ones, and the rest within 18%.", "The values leave out spin–orbit coupling.", "The remaining notes are on the crystal's structure and ground state.", "r²SCAN can give a metal moments that are too large, or that the real one lacks, and can choose the wrong order.", "r²SCAN's large moments on Mn made several metals' volumes over 5% too large in our tests."], "caution": "Some of these results are doubtful; see the notes after them.", "structure": {"cell": {"a": 5.356, "b": 4.19, "c": 7.284}, "sites": [["Mn", "2a", 0, 0, 0], ["Mn", "2e", 0.25, 0, 0.3275], ["Au", "2d", 0, 0.5, 0.5], ["Ge", "2e", 0.25, 0, 0.6978], ["Ge", "2f", 0.25, 0.5, 0.0953]], "relaxed_in": "r²SCAN", "starting_structure": "a calculated one from the Open Quantum Materials Database"}, "values": {"log_moment_slope_with_log_volume": 0.93, "hydrostatic_bulk_modulus_GPa": 85.3}, "ground_state": {"method": "r²SCAN", "program": "dft", "energy_above_hull_meV_per_atom": 132, "magnetic_order": "ferrimagnetic"}, "notes_on_the_results": {"notes": ["With 2% less and more volume (steps of 0.02 in ln V), and the shape and atoms relaxed, in the same magnetic order, the pressure changes by +1.79 and −1.63 GPa, which is a bulk modulus of 85.3 GPa. Each 1% of volume changes a by 0.23%, b by 0.26% and c by 0.51%.", "The integral of the spin density's size, which is 1.55 μB per atom, changes by −1.90% when squeezed and by +1.81% when stretched, so d ln m/d ln V is 0.93. The net moment changes by −0.065 and +0.060 μB per formula unit.", "Its elastic constants didn't settle whether the structure is mechanically stable, and these results are for it with its symmetry kept.", "The remaining notes are on the crystal's structure and ground state.", "In its magnetic order, a distortion shifts atoms by up to 0.03 Å, which is averaged out in the structure that is given."]}, "run_times": {"this_property": ["r²SCAN relaxation in a fixed cell, 6 runs (10 atoms, 540 k-points, spin-polarised): from 62 s to 90 s (both of those: 4 steps) on 16 vCPUs (Intel Xeon), summing to 7.9 min."]}}